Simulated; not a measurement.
{"formula": "Cu3Co3Te2O16", "space_group": "P1", "property": "effective masses", "method": {"name": "r²SCAN+U without spin–orbit coupling or phonons, as the bare bands' conductivity masses, averaged over each edge's carriers at 300 K", "program": "The DFT code and BoltzTraP2 26.3.1"}, "notes": ["A carrier's mass is the harmonic mean over directions.", "The distance to the next band is the least at one k-point, among the states within 0.1 eV of the edge.", "A density-of-states mass is that of one band with both spins which would hold as many carriers.", "The moments are held in their order, which a real crystal may have lost at 300 K. Another order, even of nearly the same energy, can halve or double a heavy mass.", "These masses can depend strongly on the U, and with the same U two codes differed by a quarter in one of our tests. Real carriers in such a crystal may hop as small polarons, which are left out.", "Coordinates of k are in the reciprocal axes of the conventional cell.", "The remaining notes are on the crystal's structure and ground state.", "r²SCAN binds monovalent Cu in oxides too weakly against divalent Cu and the metal, by about 0.1 eV for each Cu atom in our test against measurement. So it makes Cu₂O unstable against CuO and Cu, though the real one is stable.", "r²SCAN+U can choose the wrong magnetic order, or give one to a crystal that really has none.", "With a U, an order of the d orbitals can distort a crystal far more than it really does."], "caution": "Some of these results are doubtful; see the notes after them.", "values": {"electron_mass_mₑ": 13, "electron_masses_by_direction_mₑ": {"at 22° from the normal to the bc plane": 9.5, "at 14° from [1−1−1]": 11, "at 18° from [01−1]": 30}, "electron_density_of_states_mass_mₑ": 7.5, "effective_density_of_conduction_states_at_300_K_per_cm3": 5.1e+20, "conduction_bottom_at": "near k = (0.36, 0.44, 0.34)", "distance_to_the_next_conduction_band_of_its_spin_eV": 0.01, "distance_to_the_conduction_bottom_of_the_other_spin_eV": 0.03, "hole_mass_mₑ": 6.7, "hole_masses_by_direction_mₑ": {"at 9° from the normal to the bc plane": 3.1, "at 8° from [01−1]": 10, "at 10° from [011]": 33}, "hole_density_of_states_mass_mₑ": 5.4, "effective_density_of_valence_states_at_300_K_per_cm3": 3.1e+20, "valence_top_at": "zone-boundary point k = (0, 0.5, 0.5)", "distance_to_the_next_valence_band_of_its_spin_eV": 0.06, "distance_to_the_valence_top_of_the_other_spin_eV": 0.02}, "structure": {"cell": {"a": 5.774, "b": 9.841, "c": 10.501, "alpha": 62.98, "beta": 75.88, "gamma": 87.95}, "sites": [["Cu", "1a", 0, 0, 0], ["Cu", "1a", 0.007, 0.667, 0.499], ["Cu", "1a", 0.2574, 0.4193, 0.4981], ["Cu", "1a", 0.4992, 0.4995, 0.0009], ["Cu", "1a", 0.5064, 0.167, 0.4994], ["Cu", "1a", 0.7575, 0.919, 0.4985], ["Co", "1a", 0.0086, 0.4992, 0.0022], ["Co", "1a", 0.2553, 0.2542, 0.9989], ["Co", "1a", 0.2595, 0.9142, 0.5049], ["Co", "1a", 0.5087, 0.0012, 0.0014], ["Co", "1a", 0.7562, 0.7558, 0.9984], ["Co", "1a", 0.759, 0.4146, 0.5047], ["Te", "1a", 0.1273, 0.2813, 0.2746], ["Te", "1a", 0.3475, 0.8567, 0.7806], ["Te", "1a", 0.628, 0.7823, 0.2737], ["Te", "1a", 0.8465, 0.3566, 0.7805], ["O", "1a", 0.0373, 0.5417, 0.4086], ["O", "1a", 0.0561, 0.7209, 0.8885], ["O", "1a", 0.0605, 0.2242, 0.8815], ["O", "1a", 0.0895, 0.0649, 0.3757], ["O", "1a", 0.1446, 0.5008, 0.6346], ["O", "1a", 0.1824, 0.9948, 0.6381], ["O", "1a", 0.1827, 0.5041, 0.128], ["O", "1a", 0.2252, 0.042, 0.091], ["O", "1a", 0.2872, 0.4658, 0.898], ["O", "1a", 0.31, 0.9781, 0.8815], ["O", "1a", 0.3346, 0.3179, 0.3767], ["O", "1a", 0.3368, 0.8143, 0.3791], ["O", "1a", 0.4045, 0.7749, 0.6354], ["O", "1a", 0.4141, 0.2757, 0.1276], ["O", "1a", 0.4736, 0.2938, 0.5891], ["O", "1a", 0.4772, 0.7855, 0.1215], ["O", "1a", 0.537, 0.0417, 0.4089], ["O", "1a", 0.5543, 0.2217, 0.8881], ["O", "1a", 0.5616, 0.7256, 0.8818], ["O", "1a", 0.5911, 0.5659, 0.3748], ["O", "1a", 0.6444, 0.0013, 0.6348], ["O", "1a", 0.6827, 0.4956, 0.6377], ["O", "1a", 0.6855, 0.0052, 0.1278], ["O", "1a", 0.7283, 0.5433, 0.0889], ["O", "1a", 0.7894, 0.9672, 0.8991], ["O", "1a", 0.8106, 0.4769, 0.8824], ["O", "1a", 0.8344, 0.8175, 0.3771], ["O", "1a", 0.8365, 0.313, 0.3801], ["O", "1a", 0.9026, 0.2746, 0.6356], ["O", "1a", 0.9169, 0.7778, 0.1264], ["O", "1a", 0.9744, 0.793, 0.5893], ["O", "1a", 0.9757, 0.2849, 0.1214]], "relaxed_in": "r²SCAN+U (U = 2.3 eV on Co)", "starting_structure": "a calculated one from the Alexandria database"}, "ground_state": {"method": "r²SCAN+U", "program": "dft", "energy_above_hull_meV_per_atom": 134, "magnetic_order": "ferrimagnetic"}, "notes_on_the_results": {"notes": ["HSE06 puts the conduction bottom at zone-boundary point k = (0.5, 0.5, 0.5), so the electrons' masses may differ from these.", "HSE06 puts the valence top at Γ, so the holes' masses may differ from these.", "The gap of these bands, 0.32 eV, is well under HSE06's, 1.45, but HSE06 can overstate the gaps of such compounds, so either may be the nearer.", "The real crystal may be a metal, without these band edges.", "The remaining notes are on the crystal's structure and ground state.", "The crystal's relaxation began in space group Cm with 24 atoms in the primitive cell, and didn't keep that symmetry.", "One compound that might be among its lowest competing phases, Cu₅Co₁₉O₃₂ (structure by analogy, space group R3m, with 56 atoms in its primitive cell), went uncalculated, so the energy above the hull may be too low.", "The ground state's band edges weren't searched for again with spin–orbit coupling, so its gap with that may be too wide.", "The crystal has moments on Cu, which has no U, and in our tests on such compounds the gap in r²SCAN+U was typically a third of HSE06's."], "on_the_method": {"known_error": "We have no test on magnets or on bands as narrow as its electrons' and holes', whose masses depend strongly on the functional and the U, and whose real carriers often hop as small polarons."}}, "run_times": {"this_property": ["r²SCAN+U single point with band energies, 9 runs (48 atoms, 96 k-points, spin-polarised): from 1.9 min (bands at 2 k-points) to 8.9 min (bands at 160 k-points) on 16 vCPUs, summing to 40 min.", "BoltzTraP2, band interpolation and Boltzmann transport (48 atoms, 20 bands, 340 irreducible k-points): 11 s on 4 vCPUs (AMD EPYC).", "Together these used 11 vCPU-hours."]}}